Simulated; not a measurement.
{"formula": "ScCrPd14", "space_group": "P4/mmm", "property": "electric field gradients and quadrupole couplings", "method": {"name": "r²SCAN", "program": "our DFT code", "known_error": "In our tests on 74 crystals, none a known magnet or with a U, 83 quadrupole couplings lay typically 10% from the measured ones, but small ones can be far off, and in four salts with nearly degenerate d orbitals Fe's Mössbauer splittings were mostly 1.6 to 3 times too large."}, "notes": ["The gradients are for atoms at rest. Vzz is the tensor's principal value of largest size. A coupling is the size of eQVzz/h, for the isotope's tabulated quadrupole moment Q (Stone, IAEA, INDC(NDS)-0833, 2021). A site's number counts its element's sites in the structure's order.", "The gradients are those of the magnetic state, whose order, uneven filling of the orbitals or slight distortion can give a site a gradient or an asymmetry that the structure's symmetry forbids. Where it makes a site's atoms differ, the largest is given. An NQR line leaves out the hyperfine field of that order, which would split it.", "The remaining notes are on the crystal's structure and ground state.", "r²SCAN puts the magnetic metals Cr, Fe and Co too low in energy beside many of their compounds, so one that has been made can seem unstable, most of all where that element is among its competing phases.", "r²SCAN can give a metal moments that are too large, or that the real one lacks, and can choose the wrong order."], "caution": "Some of these results are doubtful; see the notes after them.", "structure": {"cell": {"a": 5.53, "c": 7.882}, "sites": [["Sc", "1a", 0, 0, 0], ["Cr", "1c", 0.5, 0.5, 0], ["Pd", "1b", 0, 0, 0.5], ["Pd", "1d", 0.5, 0.5, 0.5], ["Pd", "2e", 0, 0.5, 0.5], ["Pd", "2f", 0, 0.5, 0], ["Pd", "8r", 0.2512, 0.2512, 0.2474]], "relaxed_in": "r²SCAN", "starting_structure": "a calculated one from the Alexandria database"}, "values": {"sites": {"Sc": {"Vzz_1e21_V_per_m2": -0.46, "asymmetry": 0.0, "Vzz_axis": "along c", "isotope": "45Sc", "quadrupole_coupling_size_MHz": 2.47, "highest_NQR_line_MHz": 0.529}, "Cr": {"Vzz_1e21_V_per_m2": 1.22, "asymmetry": 0.0, "isotope": "53Cr", "quadrupole_coupling_size_MHz": 4.42, "highest_NQR_line_MHz": 2.21}, "Pd1": {"Vzz_1e21_V_per_m2": -3.78, "asymmetry": 0.0, "isotope": "105Pd", "quadrupole_coupling_size_MHz": 60.3, "highest_NQR_line_MHz": 18.1}, "Pd2": {"Vzz_1e21_V_per_m2": -4.12, "asymmetry": 0.0, "isotope": "105Pd", "quadrupole_coupling_size_MHz": 65.8, "highest_NQR_line_MHz": 19.7}, "Pd3": {"Vzz_1e21_V_per_m2": null}, "Pd4": {"Vzz_1e21_V_per_m2": 5.32, "asymmetry": 0.94, "isotope": "105Pd", "quadrupole_coupling_size_MHz": 85.0, "highest_NQR_line_MHz": 22.7}, "Pd5": {"Vzz_1e21_V_per_m2": -1.59, "asymmetry": 0.59, "isotope": "105Pd", "quadrupole_coupling_size_MHz": 25.4, "highest_NQR_line_MHz": 7.19}}}, "ground_state": {"method": "r²SCAN", "program": "our DFT code", "energy_above_hull_meV_per_atom": 15, "magnetic_order": "antiferromagnetic"}, "notes_on_the_results": {"notes": ["In 10²¹ V/m², Vzz comes out as −0.42 (asymmetry 0.04) at Pd3. That isn't given as a value, since it changes much with the k-points.", "The gradient at Pd1, Pd2, Pd4 and Pd5 is what is left of large parts that cancel. In our repeats of gradients over 0.3 × 10²¹ V/m² that passed our other checks, our DFT code's and VASP's sizes differed by over a quarter at 3 of 36 sites of Pd and 12 of 55 of Pt.", "At Cr, Pd1, Pd2, Pd4 and Pd5, a coarser mesh of k-points may change the gradient by up to a quarter, or by 0.04 × 10²¹ V/m² where it is small.", "Where the asymmetry is near 1, Vzz's sign and axis say little."]}, "run_times": {"this_property": ["Our DFT code, r²SCAN single point with electric field gradients, 2 runs (32 atoms, spin-polarised): 35 s (128 k-points) and 2.0 min (200 k-points) on 16 vCPUs."]}}